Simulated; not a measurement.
{"formula": "Cr4WF12", "space_group": "I4/mmm", "property": "magnetic ground state among collinear orders", "method": {"name": "r²SCAN+U (U = 1 eV on Cr and 3 eV on W)", "program": "dft", "known_error": "On oxides and halides with a U in our tests, it told rightly whether a magnet has a net moment or is an antiferromagnet in 158 of 184, missed measured ordered moments by 0.3 μB on average, and gave an order to 10 of 11 that really have none. Its competing phases and elements may have used one too. Put on one zero, their energies agreed within 0.13 meV per atom in nine of ten, but about one magnetic run in fifty ended in another state."}, "notes": ["The moments are spins alone, and a site's is that within a sphere whose radius is about 0.4 of its atom's shortest bond. That holds only a third to three quarters of a 4d or 5d ion's spin.", "A label such as F2 counts that element's sites, in the structure's order.", "The values with spin–orbit coupling rest on a further run, with no atom moved and the spins started along c. All the others leave it out.", "The gap in r²SCAN+U may be too narrow, but a U on Mo or W can also open a gap in a crystal that is really a metal.", "The magnetic orders were compared without spin–orbit coupling, which is strong on W, and can change which is lowest."], "caution": "Some of these results are doubtful; see the notes after them.", "structure": {"cell": {"a": 8.301, "c": 7.392}, "sites": [["Cr", "8f", 0.25, 0.25, 0.25], ["W", "2a", 0, 0, 0], ["F", "8h", 0.3009, 0.3009, 0], ["F", "16n", 0, 0.2048, 0.165]], "relaxed_in": "r²SCAN+U (U = 1 eV on Cr and 3 eV on W)", "starting_structure": "a calculated one from the Alexandria database"}, "values": {"magnetic_order": "ferromagnetic", "kind_of_order_is_decided_in_this_method": true, "net_moment_μB_per_formula_unit": 18.0, "magnetisation_T": 0.82, "site_moments_μB": {"Cr": 3.09, "W": 1.13, "F2": 0.03}, "with_spin_orbit": {"sizes_of_spin_moments_μB": {"Cr": 3.09, "W": 1.12}, "net_spin_moment_μB_per_formula_unit": 17.97}, "without_it_on_the_same_k_points": {"sizes_of_spin_moments_μB": {"Cr": 3.09, "W": 1.13}, "net_spin_moment_μB_per_formula_unit": 18.0}, "list_of_orders": [{"order": "parallel spins", "energy_meV_per_magnetic_atom": 0}, {"order": "spins opposed in 1/4 of the Cr–W pairs at 3.47 Å, half of the Cr–Cr pairs at 3.70 Å and 1/4 at 4.15 Å", "energy_meV_per_magnetic_atom": 3.7}, {"order": "spins opposed in half of the Cr–W pairs at 3.47 Å, all of the Cr–Cr pairs at 3.70 Å and none at 4.15 Å", "energy_meV_per_magnetic_atom": 6.0}, {"order": "spins opposed in half of the Cr–W pairs at 3.47 Å, all of the Cr–Cr pairs at 3.70 Å and all at 4.15 Å", "energy_meV_per_magnetic_atom": 9.9}]}, "ground_state": {"method": "r²SCAN+U", "program": "dft", "energy_above_hull_meV_per_atom": 239}, "notes_on_the_results": {"notes": ["By their coarse meshes of k-points, the list's energies can be several meV off.", "The lowest calculated mixture of competing phases rests on the fitted energy of W, with which that metal's compounds are usually off by 0.1 eV for each of its atoms, and seldom by over 0.3. Alloys and other metal-rich compounds of W are left out in r²SCAN+U, and one of them might lower the mixture.", "The pairs that F bridges at over 140° are Cr–F–Cr at 3.70 Å (144°) and 4.15 Å (141°).", "This is the lowest state found from eight collinear starts. The list's distances and energies, per Cr or W atom, are from rougher runs with fewer k-points, on the structure relaxed from parallel spins. With the two compared states relaxed and with the full k-points, the best other state lies 3.1 meV per Cr or W atom higher. The gap depends on the magnetic order: on the k-points of the final runs in r²SCAN+U, an order with opposed spins at +3.1 meV per Cr or W atom has a gap about 0.4 eV wider than the given order's. The list leaves out further states, from +6.9 up.", "The electrons with a U may settle in several states, and this is the lowest that a search found in this cell."]}}